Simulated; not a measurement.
{"formula": "FeHP2O7", "space_group": "P2_1/c", "property": "surface energy and band edges", "of": {"face": "(1 0 0)", "termination": "O, with H at 0.15 Å, O at 1.09 Å, P at 1.31 Å and O at 2.04 Å beneath it as cut"}, "method": {"name": "r²SCAN+U (U = 2.5 eV on Fe) on a slab", "program": "dft"}, "notes": ["The cut isn't flat, but goes round some atoms.", "With a U, the d or f electrons at a face may have several states, and no other was sought.", "The slab is bare and stoichiometric. A learned potential (PET-OMat) chose its cut and starting positions, from which r²SCAN+U relaxed it.", "The remaining notes are on the crystal's structure and ground state.", "In our tests on oxides, the gap in r²SCAN with a U missed measured ones by 0.5 eV on average, and was about as often too wide as too narrow.", "r²SCAN+U can choose the wrong magnetic order, or give one to a crystal that really has none."], "caution": "Some of these results are doubtful; see the notes after them.", "structure": {"cell": {"a": 7.409, "b": 8.307, "c": 9.828, "beta": 124.71}, "sites": [["Fe", "4e", 0.0457, 0.1977, 0.0225], ["H", "4e", 0.3839, 0.1173, 0.4943], ["P", "4e", 0.061, 0.5096, 0.2388], ["P", "4e", 0.4247, 0.7175, 0.3054], ["O", "4e", 0.0032, 0.5036, 0.3664], ["O", "4e", 0.0718, 0.1592, 0.6887], ["O", "4e", 0.0896, 0.1208, 0.4057], ["O", "4e", 0.2699, 0.7303, 0.6285], ["O", "4e", 0.3053, 0.5794, 0.3389], ["O", "4e", 0.36, 0.1511, 0.1503], ["O", "4e", 0.4607, 0.6449, 0.9262]], "relaxed_in": "r²SCAN+U (U = 2.5 eV on Fe)", "starting_structure": "a calculated one from the Materials Project", "slab": {"atoms": 88, "thickness_A": 12.2, "surface_cell": {"a": 8.31, "b": 9.83, "gamma": 90.0}}}, "values": {"surface_energy_J_per_m2": null, "ionisation_energy_eV": null, "electron_affinity_eV": null}, "ground_state": {"method": "r²SCAN+U", "program": "dft", "energy_above_hull_meV_per_atom": 6, "magnetic_order": "antiferromagnetic"}, "notes_on_the_results": {"notes": ["More than 3.5 Å below the face, neighbouring atoms move 0.5 Å against each other as the slab relaxes, so it may no longer be a piece of this crystal. So its figures are unreliable, and none is given as a value.", "The cut breaks 4.9 Fe–O (1.95 Å) bonds per nm², besides 4.9 H···O (1.83 Å) hydrogen bonds, for the two new faces together.", "The remaining notes are on the crystal's structure and ground state.", "The crystal lies 6 meV per atom above another structure of this formula, one from the Materials Project in space group P2_1/c too but with its atoms arranged differently."], "on_the_method": {"known_error": "None applies, since it gives no value."}}, "run_times": {"this_property": ["The learned potential PET-OMat, first guess at the structure, which DFT may not use (88 atoms): 14 s on 4 vCPUs (Intel Xeon).", "The learned potential PET-OMat, screening and relaxations of candidate slabs, 7 runs: from 16 s (at most 96 atoms) to 25 min (at most 200 atoms, 7 faces) on 16 vCPUs, summing to 56 min.", "r²SCAN+U relaxation in a fixed cell, 5 runs (4 k-points, spin-polarised, cell with vacuum): from 67 s (88 atoms, 9 steps) to 6.8 min (264 atoms, 9 steps) on 16 vCPUs (AMD EPYC), summing to 20 min.", "r²SCAN+U single point, 9 runs (spin-polarised): from 19 s (88 atoms, 18 k-points) to 8.0 min (264 atoms, 6 k-points, cell with vacuum) on 16 vCPUs, summing to 21 min.", "r²SCAN+U single point with band energies, 3 runs (spin-polarised): from 14 s (88 atoms, 8 k-points, bands at 1 k-point) to 26 min (264 atoms, 6 k-points, bands at 14 k-points, cell with vacuum) on 16 vCPUs, summing to 43 min.", "HSE06 single point with band energies (88 atoms, 6 k-points, bands at 3 k-points, spin-polarised): 72 s on 32 vCPUs (AMD EPYC).", "HSE06 single point (176 atoms, 2 k-points, spin-polarised, cell with vacuum): 7.8 min on 16 vCPUs (Intel Xeon).", "Together these used 40 vCPU-hours.", "These runs were for 3 cuts of its faces together."]}}